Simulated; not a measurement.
{"formula": "Sm(HSeO3)(SeO3)·2H2O", "space_group": "P2_12_12_1", "property": "orbital make-up of the electronic states", "method": {"name": "r²SCAN+rVV10, with Löwdin's projections of the states", "program": "our DFT code", "known_error": "In our tests on 61 crystals, our DFT code and VASP agreed within 0.05 eV on a centre and 1 point on a share nine times in ten, but another choice of orbitals often changes a share by 10 to 60% of itself, and typically moves a centre by 0.1 eV, or by 0.3 for an early metal's d and 0.7 for a metal's p."}, "notes": ["Our DFT code projects the states on free atoms' orbitals, made orthogonal by Löwdin's method, and our own script averages over energy, so counts and shares are approximate.", "A shell's centre is the mean energy of the middle 80% of its filled states, over all its element's atoms, and its marks are the means around their 10% and 90% points. Its count includes its share of the bonds, so a formally empty shell has one too.", "What a shell has below the lowest energy that is counted, as in the 2s bands of N, O and F, is left out, so its count can be short.", "Energies are from the valence-band top, and states are counted down to −12 eV. A shell may have gaps between its marks, so its centre is a mean and needn't be a level. Weight in a distant band can pull a mark far out, and the centre too.", "The shares of the highest filled and the lowest empty state are means over any states that are degenerate with them. Those within 0.3 eV can differ, since a flatter band nearby can outweigh that state.", "The rest of the states lies in shells that aren't named, such as most elements' outer s, or in no orbital, as between the atoms. Most metals' empty p shells aren't projected on, so their neighbours' counts and shares take in part of that weight.", "The d shell of Sm is wide enough to take in part of the neighbours' states, so its weight in the filled states can be too high.", "These states are calculated without spin–orbit coupling, which would split Se 4p.", "The remaining notes are on the crystal's structure and ground state.", "Sm is calculated as trivalent, with its 4f electrons held in the core, so their moment and levels are left out. Its PAW file is pslibrary's, regenerated with an added f projector that was set by agreement with VASP.", "Sm's empty 4f level may really lie below the conduction band, and narrow the gap.", "The gap in r²SCAN+rVV10 is usually too narrow, unless a real 4f level lies inside it."], "caution": "The crystal's structure or ground state is in some doubt; see the notes after the results.", "values": {"filled_shells": {"Sm 5d": {"electrons_per_atom": 1.2, "centre_eV": -3.25, "lower_mark_eV": -6.6, "upper_mark_eV": -1.1}, "H 1s": {"electrons_per_atom": 0.4, "centre_eV": -6.6, "lower_mark_eV": -7.8, "upper_mark_eV": -3.6}, "Se 4p": {"electrons_per_atom": 2.1, "centre_eV": -4.59, "lower_mark_eV": -6.5, "upper_mark_eV": -1.1}, "O 2p": {"electrons_per_atom": 4.9, "centre_eV": -2.76, "lower_mark_eV": -6.5, "upper_mark_eV": -0.6}}, "shares_within_0.3_eV_of_the_valence_band_top_percent": {"O 2p": 77, "Se 4p": 11, "Sm 5d": 1, "the rest": 11}, "shares_within_0.3_eV_of_the_conduction_band_bottom_percent": {"Se 4p": 51, "O 2p": 22, "Sm 5d": 9, "H 1s": 1, "the rest": 17}, "shares_of_the_highest_filled_state_percent": {"O 2p": 74, "Se 4p": 12, "Sm 5d": 1, "the rest": 13}, "shares_of_the_lowest_empty_state_percent": {"Se 4p": 48, "O 2p": 19, "Sm 5d": 12, "H 1s": 2, "the rest": 18}}, "structure": {"cell": {"a": 6.717, "b": 6.994, "c": 16.064}, "sites": [["Sm", "4a", 0.124, 0.1638, 0.2184], ["H", "4a", -0.0469, 0.7153, 0.6111], ["H", "4a", -0.0116, 0.9023, 0.9508], ["H", "4a", 0.0507, 0.473, 0.0869], ["H", "4a", 0.1106, 0.2857, 0.0357], ["H", "4a", 0.2159, 0.0782, 0.9136], ["Se", "4a", 0.1362, 0.368, 0.4237], ["Se", "4a", 0.1562, 0.3262, 0.7254], ["O", "4a", 0.0282, 0.8416, 0.7034], ["O", "4a", 0.077, 0.9704, 0.1052], ["O", "4a", 0.057, 0.2825, 0.5225], ["O", "4a", 0.1321, 0.1568, 0.3718], ["O", "4a", 0.0973, 0.1396, 0.9358], ["O", "4a", 0.1286, 0.355, 0.0882], ["O", "4a", 0.1923, 0.8434, 0.2687], ["O", "4a", 0.1918, 0.4883, 0.254]], "relaxed_in": "r²SCAN+rVV10", "starting_structure": "a calculated one from the Materials Project"}, "ground_state": {"method": "r²SCAN+rVV10", "program": "our DFT code", "energy_above_hull_meV_per_atom": 6, "magnetic_order_without_4f_moments": "none"}, "notes_on_the_results": {"notes": ["The remaining notes are on the crystal's structure and ground state.", "The crystal's relaxation moved far from the starting structure.", "Started from a learned potential's guess instead, DFT relaxes the crystal into another form, with space group P2_12_12_1 and 11.63 Å³ per atom, which is 16 meV per atom lower, and which the energy above the hull doesn't count."]}, "run_times": {"this_property": ["Our DFT code, r²SCAN+rVV10 single point with density of states (64 atoms, 48 k-points, 288-point k-mesh for the density of states): 5.8 min on 16 vCPUs (AMD EPYC)."]}}